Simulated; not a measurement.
{"material": "amorphous Ti₀.₇Ta₀.₃O₁.₅₆N₀.₃₉ on GaSb", "family": "amorphous insulators on silicon, germanium and other cubic channels", "design": {"channel": "GaSb", "host": "Ti", "guest": "Ta", "share": 0.3, "nitrogen": 0.2}, "what": "one periodic stack of amorphous Ti₀.₇Ta₀.₃O₁.₅₆N₀.₃₉ and GaSb(001), with two interfaces", "formula": "Ga48Ta16Ti37N22O93Sb40", "method": "A stack is periodic, with two abrupt interfaces on GaSb(001), and has no native oxide, interlayer, hydrogen or fixed charge. Both of the channel's faces end in Ga. The insulator has just enough extra anions to take the electrons of the faces' cut bonds. The insulator was melted and quenched between the faces by the learned potential PET-MAD, with every mass set to 25 u, under restraints that keep the channel whole, its back bonds free of anions, the anions apart and the film unpolarised. Then r²SCAN relaxed it for up to about eight steps at one k-point, with the channel's inner planes held, and lined up the two sides by the potentials at their atoms. The insulator's edges are medians over 6 cells of the glass alone, which PET-MAD quenched and r²SCAN relaxed. They are from PBE0 with 1/ε∞ of exact exchange, in one snapshot of PET-MAD's zero-point and 300 K vibrations. The channel's edges are HSE06's at r²SCAN's lattice, with the valence edge raised as spin–orbit coupling raises r²SCAN's. The code is our DFT code, but for the channel's lattice and spin–orbit shift and the glass's ε∞, which are VASP's.", "check_against_measurements": {"summary": "This method failed its check, against internal photoemission from one group on 12 channels and photoemission from seven groups on silicon. Between channels, a change in the insulator's conduction edge over the channel's valence edge was 0.68 eV off (root mean square), where 0.5 was allowed and predicting no change gives 0.70. A change of insulator was 0.69 eV off for electrons, against 0.64, and 0.87 for holes, against 0.92. Without silica, both were about twice as far off as predicting no change. Against internal photoemission, the conduction edges of insulators other than silica lay 0.5 eV too low on silicon, on average, and 0.5 eV too high on germanium. Barriers for holes were 0.7 eV too high on average, and Al₂O₃'s and HfO₂'s on silicon 0.9 to 2.3 eV too high. Nine of the alloy channels weren't compared, SiGe among them. The channel's gap, which the barrier for electrons subtracts, is unchecked, as are the density, the permittivity and the bonds.", "properties": {}}, "caveats": ["The potential feels no long-range field, and it sets where the ions near the interface end up, and so the interface's dipole. Melting eight pairs again in r²SCAN moved their mean barriers by up to 0.7 eV, and the standard errors leave that out.", "A stack has a gap if r²SCAN gives it over 0.3 eV at its one k-point. The others are averaged in, and the mean is unsound if they are the majority.", "By our own rule, a cell is partly crystallised if its cations' strongest Bragg peak is over half a perfect crystal's. Glassy ones have 0.15 to 0.4 of it, and some lie between.", "The hybrid's gaps of these glasses can miss those of real films by about 2 eV either way. Silica's is 9.9 eV against a measured 8.9 (Afanas'ev and Stesmans, 2000)."], "this_stack": {"electron_barrier_ev": 1.01, "hole_barrier_ev": 2.235, "r2scan_gap_at_one_k_point_ev": 1.089}, "mean_of_all_stacks": {"electron_barrier_ev": 0.608, "hole_barrier_ev": 2.64, "percent_with_a_gap": 100.0}, "partly_crystallised": false, "strongest_bragg_peak_of_the_cations": 0.201, "mean_atom_of_the_channel_faces": {"bonds_to_insulator_anions": 1.938, "bonds_to_insulator_cations": 0.188, "bonds_along_the_face": 0.0, "share_with_under_four_bonds": 0.062}, "largest_force_left_ev_angstrom": 0.045, "quench_ps": 14.4, "structure_from_learned_potential": {"lattice_angstrom": [[12.272, 0.0, 0.0], [0.0, 12.272, 0.0], [0.0, 0.0, 33.646]], "sites_fractional": [["Ga", 0.9645, 0.9966, 0.459], ["Ga", 0.3072, 0.3017, 0.4575], ["Ga", 0.0423, 0.5541, 0.4515], ["Ga", 0.2231, 0.7437, 0.4559], ["Ga", 0.5168, 0.0243, 0.454], ["Ga", 0.6973, 0.2557, 0.4529], ["Ga", 0.5016, 0.504, 0.4542], ["Ga", 0.7607, 0.7695, 0.4507], ["Sb", 0.134, 0.3831, 0.4164], ["Sb", 0.3742, 0.1352, 0.4113], ["Sb", 0.1173, 0.891, 0.4136], ["Sb", 0.3731, 0.6357, 0.4126], ["Sb", 0.6094, 0.3849, 0.4022], ["Sb", 0.8632, 0.1428, 0.4145], ["Sb", 0.6228, 0.8833, 0.4076], ["Sb", 0.8743, 0.6256, 0.4105], ["Ga", 0.0014, 0.2538, 0.368], ["Ga", 0.2495, 0.0044, 0.3663], ["Ga", 0.0022, 0.7552, 0.3659], ["Ga", 0.2536, 0.5047, 0.3661], ["Ga", 0.4958, 0.2459, 0.3618], ["Ga", 0.7551, 0.0068, 0.3653], ["Ga", 0.4991, 0.753, 0.365], ["Ga", 0.7522, 0.5006, 0.3636], ["Sb", 0.125, 0.125, 0.3191], ["Sb", 0.375, 0.375, 0.3191], ["Sb", 0.125, 0.625, 0.3191], ["Sb", 0.375, 0.875, 0.3191], ["Sb", 0.625, 0.125, 0.3191], ["Sb", 0.875, 0.375, 0.3191], ["Sb", 0.625, 0.625, 0.3191], ["Sb", 0.875, 0.875, 0.3191], ["Ga", 0.0, 0.0, 0.2736], ["Ga", 0.25, 0.25, 0.2736], ["Ga", 0.0, 0.5, 0.2736], ["Ga", 0.25, 0.75, 0.2736], ["Ga", 0.5, 0.0, 0.2736], ["Ga", 0.75, 0.25, 0.2736], ["Ga", 0.5, 0.5, 0.2736], ["Ga", 0.75, 0.75, 0.2736], ["Sb", 0.125, 0.375, 0.228], ["Sb", 0.375, 0.125, 0.228], ["Sb", 0.125, 0.875, 0.228], ["Sb", 0.375, 0.625, 0.228], ["Sb", 0.625, 0.375, 0.228], ["Sb", 0.875, 0.125, 0.228], ["Sb", 0.625, 0.875, 0.228], ["Sb", 0.875, 0.625, 0.228], ["Ga", 0.0, 0.25, 0.1824], ["Ga", 0.25, 0.0, 0.1824], ["Ga", 0.0, 0.75, 0.1824], ["Ga", 0.25, 0.5, 0.1824], ["Ga", 0.5, 0.25, 0.1824], ["Ga", 0.75, 0.0, 0.1824], ["Ga", 0.5, 0.75, 0.1824], ["Ga", 0.75, 0.5, 0.1824], ["Sb", 0.125, 0.125, 0.1368], ["Sb", 0.375, 0.375, 0.1368], ["Sb", 0.125, 0.625, 0.1368], ["Sb", 0.375, 0.875, 0.1368], ["Sb", 0.625, 0.125, 0.1368], ["Sb", 0.875, 0.375, 0.1368], ["Sb", 0.625, 0.625, 0.1368], ["Sb", 0.875, 0.875, 0.1368], ["Ga", 0.0032, 0.9961, 0.0919], ["Ga", 0.2483, 0.2555, 0.0878], ["Ga", 0.0006, 0.4939, 0.0874], ["Ga", 0.2528, 0.7502, 0.093], ["Ga", 0.5019, 0.9955, 0.0927], ["Ga", 0.7495, 0.2529, 0.0886], ["Ga", 0.5008, 0.4938, 0.0926], ["Ga", 0.7519, 0.7505, 0.0904], ["Sb", 0.1197, 0.3688, 0.0346], ["Sb", 0.3842, 0.124, 0.0477], ["Sb", 0.1267, 0.8682, 0.0478], ["Sb", 0.3698, 0.6172, 0.0489], ["Sb", 0.6067, 0.3661, 0.0442], ["Sb", 0.8836, 0.1197, 0.045], ["Sb", 0.628, 0.8795, 0.0458], ["Sb", 0.8651, 0.617, 0.0438], ["Ga", 0.0201, 0.1971, 0.988], ["Ga", 0.2489, 0.0015, 0.0064], ["Ga", 0.0024, 0.7385, 0.0038], ["Ga", 0.2154, 0.5443, 0.999], ["Ga", 0.5208, 0.2063, 0.9923], ["Ga", 0.7265, 0.0395, 0.0002], ["Ga", 0.5335, 0.7059, 0.011], ["Ga", 0.7218, 0.4983, 1.0], ["N", 0.4873, 0.3304, 0.6502], ["Ta", 0.6951, 0.9559, 0.9067], ["Ti", 0.7648, 0.1648, 0.6119], ["Ti", 0.6268, 0.3089, 0.6901], ["O", 0.6038, 0.6515, 0.8641], ["O", 0.0713, 0.0044, 0.7791], ["Ti", 0.3367, 0.5739, 0.8989], ["O", 0.3757, 0.9135, 0.5748], ["O", 0.2272, 0.233, 0.6025], ["Ti", 0.7562, 0.8473, 0.7527], ["O", 0.2414, 0.3287, 0.6682], ["O", 0.5934, 0.1456, 0.4733], ["Ti", 0.9067, 0.2346, 0.7055], ["Ti", 0.9781, 0.8651, 0.6001], ["O", 0.0962, 0.6327, 0.9816], ["O", 0.4836, 0.4925, 0.5437], ["O", 0.6904, 0.4311, 0.6679], ["Ti", 0.9461, 0.7035, 0.7912], ["O", 0.703, 0.0148, 0.5188], ["O", 0.9572, 0.229, 0.7586], ["O", 0.2636, 0.5678, 0.641], ["N", 0.9751, 0.9974, 0.8868], ["O", 0.6717, 0.0024, 0.6932], ["O", 0.6134, 0.9014, 0.7589], ["N", 0.9105, 0.623, 0.839], ["Ta", 0.3598, 0.4105, 0.6516], ["Ti", 0.4435, 0.1005, 0.8906], ["O", 0.604, 0.8187, 0.9137], ["Ti", 0.2061, 0.5878, 0.8243], ["Ta", 0.5518, 0.0227, 0.7257], ["O", 0.264, 0.6195, 0.5588], ["N", 0.5178, 0.2864, 0.5483], ["O", 0.4762, 0.5708, 0.9166], ["O", 0.1305, 0.6936, 0.8007], ["O", 0.0615, 0.1761, 0.5144], ["O", 0.998, 0.7437, 0.7348], ["Ti", 0.452, 0.8797, 0.9395], ["N", 0.292, 0.0778, 0.9012], ["O", 0.8507, 0.8679, 0.5725], ["O", 0.7993, 0.7298, 0.7786], ["O", 0.3484, 0.9459, 0.9694], ["N", 0.1127, 0.6547, 0.4826], ["O", 0.3364, 0.4209, 0.594], ["N", 0.0429, 0.1803, 0.6664], ["Ti", 0.3896, 0.3394, 0.8438], ["N", 0.7971, 0.424, 0.8332], ["Ti", 0.6484, 0.1746, 0.5267], ["N", 0.9739, 0.8367, 0.818], ["Ti", 0.534, 0.2417, 0.7707], ["Ti", 0.8246, 0.9761, 0.6806], ["O", 0.2394, 0.085, 0.5498], ["Ta", 0.6289, 0.4261, 0.5369], ["O", 0.2464, 0.2812, 0.8424], ["O", 0.9403, 0.0017, 0.5147], ["O", 0.0826, 0.8198, 0.5629], ["Ti", 0.8577, 0.6892, 0.8875], ["O", 0.0158, 0.0202, 0.5963], ["Ta", 0.9429, 0.0797, 0.7712], ["O", 0.1736, 0.3963, 0.5466], ["O", 0.1918, 0.6362, 0.8793], ["O", 0.4641, 0.0143, 0.8491], ["O", 0.4982, 0.7385, 0.5275], ["N", 0.9873, 0.7043, 0.9143], ["O", 0.8346, 0.9567, 0.7784], ["O", 0.0669, 0.4661, 0.909], ["O", 0.9772, 0.3772, 0.7002], ["O", 0.4036, 0.406, 0.4783], ["O", 0.3663, 0.8409, 0.8993], ["O", 0.2485, 0.8656, 0.7669], ["O", 0.7499, 0.6229, 0.9181], ["N", 0.4139, 0.3242, 0.7876], ["Ti", 0.7628, 0.2553, 0.946], ["Ti", 0.5024, 0.6666, 0.8261], ["Ti", 0.9395, 0.7622, 0.6865], ["O", 0.8604, 0.5161, 0.6051], ["N", 0.6197, 0.535, 0.4872], ["Ti", 0.3987, 0.3758, 0.5395], ["Ta", 0.8681, 0.9366, 0.8428], ["N", 0.0835, 0.4483, 0.6238], ["O", 0.0636, 0.5971, 0.5695], ["O", 0.4784, 0.7461, 0.9619], ["O", 0.1613, 0.1164, 0.978], ["Ta", 0.1104, 0.2913, 0.6341], ["O", 0.5143, 0.5816, 0.7789], ["Ti", 0.6254, 0.6558, 0.5217], ["Ti", 0.9246, 0.1335, 0.8871], ["O", 0.1994, 0.293, 0.9236], ["O", 0.3049, 0.448, 0.8739], ["O", 0.9467, 0.5344, 0.769], ["Ti", 0.9961, 0.5109, 0.7179], ["Ti", 0.9839, 0.8617, 0.9235], ["Ta", 0.1378, 0.3486, 0.8742], ["O", 0.682, 0.563, 0.5588], ["O", 0.5336, 0.0788, 0.7799], ["O", 0.5322, 0.4322, 0.8461], ["O", 0.7625, 0.261, 0.7108], ["O", 0.0382, 0.2385, 0.5835], ["O", 0.6439, 0.2572, 0.8063], ["Ti", 0.1918, 0.4977, 0.5842], ["O", 0.1413, 0.5537, 0.7151], ["Ti", 0.126, 0.8682, 0.8017], ["Ti", 0.2431, 0.928, 0.8956], ["O", 0.6473, 0.205, 0.6464], ["Ti", 0.5297, 0.2279, 0.6083], ["N", 0.7085, 0.3047, 0.5062], ["O", 0.981, 0.7274, 0.6264], ["Ta", 0.6665, 0.3574, 0.8485], ["Ti", 0.2808, 0.8985, 0.7182], ["Ti", 0.3129, 0.039, 0.5929], ["Ti", 0.1023, 0.6009, 0.9232], ["Ta", 0.1748, 0.2294, 0.5466], ["O", 0.3647, 0.6386, 0.8448], ["Ta", 0.6012, 0.6642, 0.922], ["O", 0.2103, 0.0042, 0.6298], ["O", 0.8584, 0.886, 0.4634], ["O", 0.9203, 0.2017, 0.9435], ["O", 0.892, 0.0977, 0.8276], ["N", 0.9012, 0.07, 0.7139], ["O", 0.5065, 0.8086, 0.816], ["O", 0.2841, 0.7603, 0.6949], ["Ti", 0.2686, 0.1765, 0.9425], ["Ti", 0.9841, 0.5709, 0.6206], ["Ti", 0.7782, 0.4063, 0.6264], ["O", 0.1926, 0.9067, 0.8453], ["O", 0.4259, 0.127, 0.6097], ["Ti", 0.4022, 0.8486, 0.527], ["O", 0.8512, 0.278, 0.636], ["Ti", 0.566, 0.9471, 0.8165], ["O", 0.4658, 0.2332, 0.8674], ["O", 0.2946, 0.2624, 0.5106], ["N", 0.7279, 0.7672, 0.5056], ["Ta", 0.2671, 0.6081, 0.6933], ["N", 0.8295, 0.8437, 0.8906], ["O", 0.2561, 0.5587, 0.9454], ["N", 0.8057, 0.8257, 0.7002], ["O", 0.5423, 0.1778, 0.7168], ["N", 0.9751, 0.9073, 0.6599], ["O", 0.4186, 0.9621, 0.7095], ["O", 0.4474, 0.9489, 0.4928], ["O", 0.5426, 0.0102, 0.922], ["O", 0.6275, 0.6109, 0.9806], ["O", 0.8327, 0.1623, 0.56], ["O", 0.1374, 0.8798, 0.9265], ["N", 0.6967, 0.9476, 0.8433], ["Ta", 0.8013, 0.9041, 0.5203], ["O", 0.9386, 0.5948, 0.6779], ["O", 0.1673, 0.9852, 0.7042], ["O", 0.1014, 0.4664, 0.8319], ["Ta", 0.1487, 0.6989, 0.5376], ["O", 0.6354, 0.1342, 0.5799], ["O", 0.8088, 0.0401, 0.6312], ["Ta", 0.0815, 0.0281, 0.6598], ["O", 0.7764, 0.092, 0.8984], ["O", 0.7498, 0.9478, 0.9582], ["Ti", 0.931, 0.4842, 0.8224], ["O", 0.4162, 0.2024, 0.9507], ["O", 0.9527, 0.8561, 0.9747], ["N", 0.6647, 0.1695, 0.9769], ["O", 0.297, 0.5231, 0.7829], ["O", 0.7736, 0.3881, 0.9672], ["Ta", 0.4288, 0.4687, 0.7594], ["O", 0.6895, 0.3623, 0.587], ["O", 0.0223, 0.2537, 0.869], ["O", 0.2652, 0.7942, 0.5075], ["N", 0.3833, 0.5047, 0.7032], ["O", 0.6962, 0.2955, 0.8987], ["Ti", 0.9694, 0.1148, 0.5552], ["O", 0.5569, 0.3729, 0.7366]]}, "structure_after_r2scan": {"lattice_angstrom": [[12.272, 0.0, 0.0], [0.0, 12.272, 0.0], [0.0, 0.0, 33.646]], "sites_fractional": [["Ga", 0.9668, 0.9884, 0.4588], ["Ga", 0.31, 0.2923, 0.4526], ["Ga", 0.0468, 0.5485, 0.4505], ["Ga", 0.2264, 0.74, 0.456], ["Ga", 0.5154, 0.0138, 0.4528], ["Ga", 0.701, 0.2471, 0.4533], ["Ga", 0.4992, 0.4975, 0.4544], ["Ga", 0.7628, 0.7628, 0.4505], ["Sb", 0.1362, 0.3788, 0.4152], ["Sb", 0.3771, 0.1273, 0.4087], ["Sb", 0.1191, 0.8862, 0.414], ["Sb", 0.375, 0.6336, 0.4132], ["Sb", 0.6123, 0.3803, 0.4035], ["Sb", 0.8655, 0.1378, 0.4158], ["Sb", 0.6252, 0.877, 0.4077], ["Sb", 0.8774, 0.6215, 0.4104], ["Ga", 0.0001, 0.2523, 0.3678], ["Ga", 0.2475, 0.0016, 0.3653], ["Ga", 0.0021, 0.7539, 0.3656], ["Ga", 0.2541, 0.5047, 0.3658], ["Ga", 0.497, 0.2456, 0.3613], ["Ga", 0.7546, 0.0059, 0.3656], ["Ga", 0.4986, 0.7517, 0.3645], ["Ga", 0.7517, 0.4991, 0.3636], ["Sb", 0.125, 0.125, 0.3191], ["Sb", 0.375, 0.375, 0.3191], ["Sb", 0.125, 0.625, 0.3191], ["Sb", 0.375, 0.875, 0.3191], ["Sb", 0.625, 0.125, 0.3191], ["Sb", 0.875, 0.375, 0.3191], ["Sb", 0.625, 0.625, 0.3191], ["Sb", 0.875, 0.875, 0.3191], ["Ga", 0.0, 0.0, 0.2736], ["Ga", 0.25, 0.25, 0.2736], ["Ga", 0.0, 0.5, 0.2736], ["Ga", 0.25, 0.75, 0.2736], ["Ga", 0.5, 0.0, 0.2736], ["Ga", 0.75, 0.25, 0.2736], ["Ga", 0.5, 0.5, 0.2736], ["Ga", 0.75, 0.75, 0.2736], ["Sb", 0.125, 0.375, 0.228], ["Sb", 0.375, 0.125, 0.228], ["Sb", 0.125, 0.875, 0.228], ["Sb", 0.375, 0.625, 0.228], ["Sb", 0.625, 0.375, 0.228], ["Sb", 0.875, 0.125, 0.228], ["Sb", 0.625, 0.875, 0.228], ["Sb", 0.875, 0.625, 0.228], ["Ga", 0.0, 0.25, 0.1824], ["Ga", 0.25, 0.0, 0.1824], ["Ga", 0.0, 0.75, 0.1824], ["Ga", 0.25, 0.5, 0.1824], ["Ga", 0.5, 0.25, 0.1824], ["Ga", 0.75, 0.0, 0.1824], ["Ga", 0.5, 0.75, 0.1824], ["Ga", 0.75, 0.5, 0.1824], ["Sb", 0.125, 0.125, 0.1368], ["Sb", 0.375, 0.375, 0.1368], ["Sb", 0.125, 0.625, 0.1368], ["Sb", 0.375, 0.875, 0.1368], ["Sb", 0.625, 0.125, 0.1368], ["Sb", 0.875, 0.375, 0.1368], ["Sb", 0.625, 0.625, 0.1368], ["Sb", 0.875, 0.875, 0.1368], ["Ga", 0.004, 0.9953, 0.0916], ["Ga", 0.2499, 0.2541, 0.0879], ["Ga", 0.0018, 0.4918, 0.0875], ["Ga", 0.2544, 0.7488, 0.093], ["Ga", 0.5037, 0.9929, 0.093], ["Ga", 0.7518, 0.2513, 0.0887], ["Ga", 0.4999, 0.4938, 0.0925], ["Ga", 0.7542, 0.7488, 0.0906], ["Sb", 0.1203, 0.3652, 0.0346], ["Sb", 0.3867, 0.1228, 0.0489], ["Sb", 0.1287, 0.8674, 0.0477], ["Sb", 0.3698, 0.6157, 0.0481], ["Sb", 0.608, 0.3643, 0.0451], ["Sb", 0.8844, 0.118, 0.044], ["Sb", 0.6299, 0.8771, 0.0456], ["Sb", 0.8687, 0.6158, 0.044], ["Ga", 0.0235, 0.1917, 0.9864], ["Ga", 0.2562, 0.9973, 0.0073], ["Ga", 0.0078, 0.7357, 0.004], ["Ga", 0.2146, 0.5394, 0.9991], ["Ga", 0.5225, 0.2079, 0.9937], ["Ga", 0.7255, 0.0373, 0.0001], ["Ga", 0.5363, 0.7026, 0.0119], ["Ga", 0.727, 0.4949, 0.0018], ["N", 0.4994, 0.3205, 0.6514], ["Ta", 0.7013, 0.9419, 0.9052], ["Ti", 0.7697, 0.152, 0.6094], ["Ti", 0.6391, 0.2953, 0.6891], ["O", 0.615, 0.6323, 0.8665], ["O", 0.0787, 0.9889, 0.7764], ["Ti", 0.3415, 0.5586, 0.8998], ["O", 0.3766, 0.9094, 0.5771], ["O", 0.2528, 0.2116, 0.596], ["Ti", 0.747, 0.8441, 0.7462], ["O", 0.2579, 0.3067, 0.6658], ["O", 0.5898, 0.1391, 0.4695], ["Ti", 0.9207, 0.2256, 0.7024], ["Ti", 0.9802, 0.8503, 0.5982], ["O", 0.0972, 0.6283, 0.981], ["O", 0.4711, 0.481, 0.5415], ["O", 0.7043, 0.4185, 0.6685], ["Ti", 0.9287, 0.6948, 0.7874], ["O", 0.701, 0.0073, 0.5184], ["O", 0.9631, 0.2092, 0.7558], ["O", 0.2609, 0.5594, 0.6417], ["N", 0.9784, 0.9887, 0.8857], ["O", 0.6919, 0.9836, 0.7024], ["O", 0.6011, 0.8801, 0.7583], ["N", 0.9054, 0.6173, 0.8377], ["Ta", 0.3721, 0.3991, 0.6529], ["Ti", 0.4455, 0.0805, 0.8851], ["O", 0.607, 0.8086, 0.9123], ["Ti", 0.2138, 0.5773, 0.8241], ["Ta", 0.5548, 0.0123, 0.7256], ["O", 0.2735, 0.612, 0.5593], ["N", 0.5076, 0.2746, 0.548], ["O", 0.4795, 0.5611, 0.9194], ["O", 0.1441, 0.6871, 0.8011], ["O", 0.0687, 0.161, 0.5106], ["O", 0.993, 0.7177, 0.7326], ["Ti", 0.4559, 0.8736, 0.9398], ["N", 0.2992, 0.0633, 0.9024], ["O", 0.8521, 0.8596, 0.5716], ["O", 0.7874, 0.7297, 0.7762], ["O", 0.3632, 0.936, 0.9742], ["N", 0.1186, 0.6463, 0.4825], ["O", 0.3482, 0.4182, 0.597], ["N", 0.0532, 0.1792, 0.6632], ["Ti", 0.3907, 0.3266, 0.8428], ["N", 0.7972, 0.4171, 0.8345], ["Ti", 0.6207, 0.174, 0.5241], ["N", 0.9693, 0.8274, 0.8141], ["Ti", 0.543, 0.2309, 0.7699], ["Ti", 0.8341, 0.9598, 0.6773], ["O", 0.2395, 0.0591, 0.5471], ["Ta", 0.6182, 0.4214, 0.5372], ["O", 0.2469, 0.2718, 0.8406], ["O", 0.9454, 0.9886, 0.5146], ["O", 0.0883, 0.8076, 0.5624], ["Ti", 0.8585, 0.6828, 0.8874], ["O", 0.0194, 0.0077, 0.5981], ["Ta", 0.951, 0.0593, 0.7659], ["O", 0.2147, 0.3806, 0.5451], ["O", 0.1994, 0.6241, 0.8794], ["O", 0.4564, 0.9938, 0.844], ["O", 0.5007, 0.7371, 0.5304], ["N", 0.9923, 0.6974, 0.9119], ["O", 0.8302, 0.951, 0.7715], ["O", 0.0677, 0.4586, 0.9081], ["O", 0.9757, 0.3719, 0.7036], ["O", 0.3975, 0.3991, 0.4769], ["O", 0.3648, 0.832, 0.9013], ["O", 0.2555, 0.8605, 0.7666], ["O", 0.7578, 0.6208, 0.9221], ["N", 0.421, 0.3099, 0.7866], ["Ti", 0.7673, 0.2531, 0.9469], ["Ti", 0.5126, 0.6417, 0.828], ["Ti", 0.9401, 0.7435, 0.6827], ["O", 0.8697, 0.4973, 0.6008], ["N", 0.6155, 0.5293, 0.4891], ["Ti", 0.3845, 0.3668, 0.5369], ["Ta", 0.8673, 0.9277, 0.8394], ["N", 0.0959, 0.4294, 0.621], ["O", 0.0746, 0.5828, 0.5683], ["O", 0.486, 0.7396, 0.962], ["O", 0.1664, 0.1119, 0.9784], ["Ta", 0.1338, 0.2744, 0.6291], ["O", 0.5244, 0.5649, 0.7792], ["Ti", 0.6258, 0.653, 0.5227], ["Ti", 0.9256, 0.1227, 0.8841], ["O", 0.1941, 0.2808, 0.9221], ["O", 0.3094, 0.4311, 0.8762], ["O", 0.9407, 0.5276, 0.7692], ["Ti", 0.997, 0.5071, 0.7181], ["Ti", 0.9894, 0.8544, 0.9221], ["Ta", 0.1386, 0.34, 0.8726], ["O", 0.6703, 0.5572, 0.561], ["O", 0.5413, 0.0654, 0.7788], ["O", 0.5317, 0.4225, 0.8468], ["O", 0.7743, 0.2417, 0.7086], ["O", 0.0601, 0.2226, 0.5797], ["O", 0.6485, 0.2456, 0.8075], ["Ti", 0.2086, 0.4888, 0.5842], ["O", 0.1451, 0.5388, 0.7169], ["Ti", 0.1299, 0.8513, 0.8], ["Ti", 0.2435, 0.9178, 0.894], ["O", 0.6536, 0.1919, 0.6456], ["Ti", 0.5358, 0.2181, 0.6082], ["N", 0.6962, 0.2971, 0.5074], ["O", 0.9787, 0.71, 0.6228], ["Ta", 0.6672, 0.348, 0.8491], ["Ti", 0.2837, 0.8888, 0.7171], ["Ti", 0.3147, 0.0378, 0.5945], ["Ti", 0.1052, 0.5924, 0.9221], ["Ta", 0.1904, 0.2038, 0.5406], ["O", 0.3735, 0.6208, 0.8464], ["Ta", 0.6054, 0.6552, 0.9236], ["O", 0.2129, 0.0056, 0.6314], ["O", 0.8567, 0.8817, 0.463], ["O", 0.9197, 0.1922, 0.9426], ["O", 0.9011, 0.0807, 0.8237], ["N", 0.9291, 0.0529, 0.7061], ["O", 0.5141, 0.7838, 0.8188], ["O", 0.2875, 0.7481, 0.6963], ["Ti", 0.2716, 0.1704, 0.942], ["Ti", 0.9921, 0.5527, 0.6172], ["Ti", 0.78, 0.3949, 0.6237], ["O", 0.1888, 0.8939, 0.8444], ["O", 0.4385, 0.1118, 0.6122], ["Ti", 0.4043, 0.8475, 0.5289], ["O", 0.8531, 0.2675, 0.6328], ["Ti", 0.5662, 0.9243, 0.8144], ["O", 0.4654, 0.2201, 0.8673], ["O", 0.3041, 0.2357, 0.5036], ["N", 0.7309, 0.7585, 0.5055], ["Ta", 0.2686, 0.5964, 0.6938], ["N", 0.8328, 0.8381, 0.8901], ["O", 0.2569, 0.5482, 0.946], ["N", 0.8078, 0.8074, 0.6958], ["O", 0.5522, 0.1656, 0.7158], ["N", 0.9786, 0.8873, 0.6578], ["O", 0.4199, 0.9559, 0.7087], ["O", 0.4497, 0.9486, 0.4951], ["O", 0.5445, 0.0011, 0.9185], ["O", 0.6305, 0.6054, 0.9827], ["O", 0.8518, 0.1516, 0.5617], ["O", 0.1426, 0.8749, 0.928], ["N", 0.6979, 0.9323, 0.8402], ["Ta", 0.8007, 0.8995, 0.5197], ["O", 0.9436, 0.5773, 0.6741], ["O", 0.1647, 0.9675, 0.7026], ["O", 0.1048, 0.4614, 0.8314], ["Ta", 0.1572, 0.6893, 0.5369], ["O", 0.6432, 0.1328, 0.5775], ["O", 0.8033, 0.0232, 0.63], ["Ta", 0.0764, 0.0191, 0.66], ["O", 0.7801, 0.0764, 0.893], ["O", 0.7467, 0.9465, 0.9574], ["Ti", 0.9294, 0.4783, 0.8223], ["O", 0.409, 0.2086, 0.9559], ["O", 0.9543, 0.8481, 0.973], ["N", 0.6659, 0.1685, 0.9772], ["O", 0.3075, 0.5085, 0.7845], ["O", 0.7781, 0.3844, 0.9686], ["Ta", 0.4373, 0.4549, 0.7589], ["O", 0.6791, 0.3557, 0.5878], ["O", 0.021, 0.2487, 0.867], ["O", 0.2708, 0.7872, 0.5081], ["N", 0.387, 0.4937, 0.7037], ["O", 0.6997, 0.2873, 0.8992], ["Ti", 0.982, 0.0995, 0.5542], ["O", 0.5663, 0.3604, 0.7366]]}, "definitions": "The barrier for holes is the channel's valence edge less the insulator's, and that for electrons is the insulator's conduction edge less the channel's. By our own rule, the glass's valence edge passes over one filled level for every 20 anions, which in oxides usually puts it 0.2 to 0.7 eV under the highest, and with nitrogen can put it further. Its conduction edge passes over up to as many empty levels that are spread over fewer than ten atoms.", "run_times": ["r²SCAN and HSE06 on the channel's crystal in our DFT code (8 atoms): 64 s on 16 vCPUs (AMD EPYC).", "melt, quench and vibrations of the glass with PET-MAD, 6 runs (109 atoms): 1,966 to 2,389 s each on 4 vCPUs (AMD EPYC).", "r²SCAN relaxation of the glass in our DFT code, 6 runs (109 atoms): 270 to 823 s each on 16 vCPUs (AMD EPYC).", "levels of the glass in our DFT code, once with HSE06 and twice with dielectric-dependent PBE0, 6 runs (109 atoms): 324 to 640 s each on 16 vCPUs (AMD EPYC, Intel Xeon).", "melt and quench of the insulator on the channel with PET-MAD, 10 runs (256 atoms): 622 to 1,309 s each on 16 vCPUs (AMD EPYC, Intel Xeon).", "r²SCAN relaxation of the stack in our DFT code, 10 runs (256 atoms): 350 to 679 s each on 16 vCPUs (AMD EPYC, Intel Xeon)."]}